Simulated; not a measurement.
{"formula": "Mo2SeS3", "space_group": "P3m1", "property": "core-level binding energy in X-ray photoemission", "of": {"line": "S 2p3/2"}, "method": {"name": "HSE06 without the valence electrons' spin–orbit coupling, with a core electron taken out of one atom in a supercell of 54 atoms, and the valence electrons relaxed (ΔSCF)", "program": "dft", "known_error": "In our tests without moments, this calculation in HSE06 missed 25 measured lines of B to Ti by 0.45 eV on average, mostly on the low side."}, "notes": ["The hole leaves the supercell charged. The DFT code adds 0.13 eV for its periodic images, with the electrons' permittivity of 6.1 to 15.1 that it gives in r²SCAN.", "Counted from the valence band's top, an energy tells as much of that top as of the atom's charge, and a spectrum that is counted from the Fermi level would lie higher.", "The sites of S are numbered as the structure lists them, and a value without a site is the mean over its atoms.", "The energies are the calculation's own, with no measured line to set their scale. In the supercell, the DFT code's search for a lower state of the electrons was off. Satellites, vibrations and surfaces are left out."], "caution": "The crystal's structure or ground state is in some doubt; see the notes after the results.", "structure": {"cell": {"a": 3.205, "c": 12.595}, "sites": [["Mo", "1a", 0, 0, 0], ["Mo", "1b", "1/3", "2/3", 0.4899], ["Se", "1a", 0, 0, 0.6252], ["S", "1a", 0, 0, 0.3682], ["S", "1b", "1/3", "2/3", 0.1228], ["S", "1b", "1/3", "2/3", 0.8773]], "relaxed_in": "r²SCAN+rVV10", "starting_structure": "a calculated one from the Materials Project"}, "values": {"binding_energy_from_the_valence_band_top_eV": 161.42, "binding_energy_from_the_valence_band_top_by_site_eV": {"S1": 161.17, "S2": 161.48, "S3": 161.61}, "counted_from": "the valence band's top"}, "ground_state": {"method": "r²SCAN+rVV10", "program": "dft", "energy_above_hull_meV_per_atom": 7, "magnetic_order": "none"}, "notes_on_the_results": {"notes": ["The same calculation in plain r²SCAN gives a mean of 163.64 eV. Part of that difference is the core's own, and alike in all of the element's crystals.", "The remaining notes are on the crystal's structure and ground state.", "An estimate puts this formula's other structure higher. It rests on a stored DFT result in the DFT code's r²SCAN, shifted by a fit to the scale of the DFT code's r²SCAN+rVV10. Only the shift depends on a structure that a learned potential relaxed.", "At its size, the gap in r²SCAN+rVV10 is typically 20 to 40% too narrow, by our tests, and can be under half the real one."]}, "run_times": {"this_property": ["HSE06 single point (6 atoms, 98 k-points): 12 s on 16 vCPUs (AMD EPYC).", "r²SCAN DFPT permittivity and Born charges with their ground state (6 atoms, 363 k-points, further k-points of its own for the field's response): 16 s on 16 vCPUs (AMD EPYC).", "pydefect, image-charge correction: 2 s on 4 vCPUs (AMD EPYC).", "HSE06 ΔSCF core-level binding energy from a ground state and a spin-polarised core-hole run, 3 runs (54 atoms, 9 k-points): 30 to 34 min each on 16 vCPUs (AMD EPYC), summing to 96 min.", "r²SCAN+rVV10 single point (6 atoms, 81 k-points): 9 s on 4 vCPUs (AMD EPYC).", "r²SCAN single point (6 atoms, 81 k-points): 10 s on 4 vCPUs (AMD EPYC).", "r²SCAN ΔSCF core-level binding energy from a ground state and a spin-polarised core-hole run, 3 runs (54 atoms, 9 k-points): 60 to 69 s each on 16 vCPUs (AMD EPYC), summing to 3.2 min.", "Together these used 27 vCPU-hours."]}}